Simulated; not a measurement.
{"formula": "Cs3Ag2I2Br3", "space_group": "I4/mmm", "property": "refractive index and optical absorption", "method": {"name": "r²SCAN with spin–orbit coupling, by independent particles, with the shift that would give HSE06's gap without the coupling, and without excitons, local fields or phonons", "program": "dft", "known_error": "In our tests it missed 15 measured gaps of compounds of Tl, Pb or Bi by 0.4 eV on average, mostly too low, and eight refractive indices were 4% too high."}, "notes": ["Each transition is smeared by 0.1 eV, which limits how well an onset is placed.", "The onsets share the error of HSE06's gap. In our tests on 80 compounds of Cu or Ag, HSE06 missed the measured gap by 0.35 eV on average, and was usually too narrow.", "The remaining notes are on the crystal's structure and ground state.", "r²SCAN+rVV10 puts Cu's and Ag's filled d levels too high, so such a compound's gap is typically 1 to 2 eV too narrow, and can close."], "caution": "Some of these results are doubtful; see the notes after them.", "values": {"refractive_index_at_long_wavelengths": 1.82, "electronic_permittivity": 3.31, "refractive_index_at_589_nm": 1.87, "refractive_index_at_589_nm_by_polarisation": {"across c": 1.9, "along c": 1.83}, "birefringence_at_long_wavelengths": 0.05, "birefringence_at_589_nm": 0.067, "abbe_number": null, "onset_of_direct_absorption_at_1_per_μm_eV": 3.65, "onset_above_band_gap_eV": 1.59, "onset_of_direct_absorption_at_10_per_μm_eV": 4.35, "direct_absorption_at_589_nm_per_μm": 0, "efficiency_of_an_ideal_solar_cell_0.5_μm_thick_by_direct_absorption_percent": 0.5}, "structure": {"cell": {"a": 5.485, "c": 28.247}, "sites": [["Cs", "2a", 0, 0, 0], ["Cs", "4e", 0, 0, 0.3643], ["Ag", "4e", 0, 0, 0.2139], ["I", "4d", 0, 0.5, 0.25], ["Br", "2b", 0, 0, 0.5], ["Br", "4e", 0, 0, 0.1209]], "relaxed_in": "r²SCAN+rVV10", "starting_structure": "a calculated one from the Alexandria database"}, "ground_state": {"method": "r²SCAN+rVV10", "program": "dft", "energy_above_hull_meV_per_atom": 68, "magnetic_order": "none"}, "notes_on_the_results": {"notes": ["Every transition is moved up by 0.62 eV, which without the coupling would make the least direct gap 3.28 eV, as in HSE06. The coupling narrows r²SCAN's least direct gap by 0.25 eV, to 2.41 eV, which the shift makes 3.03 eV. It narrows r²SCAN's band gap by 0.02 eV, and the same change turns the 2.07 eV in HSE06 into 2.05 eV.", "Direct absorption that is under 1 per μm, but can still matter in a thick piece, begins at the least direct gap of 3.03 eV.", "Some polarisation reaches 1 per μm at 3.62 eV, and at 3.85 eV all of them do, a spread of 0.23 eV. By axis, it is first reached at 3.62 eV across c and 3.85 eV along c.", "Up to 10 eV, the mean ε₂, smoothed by 0.1 eV, has a peak of 3.9 at 7.2 eV.", "The mean index rises by 0.0440 from 656 to 486 nm, for an Abbe number of 19.8, which doesn't count, since with phonons the crystal would absorb some of that light across its indirect gap.", "Sunlight (AM1.5G) offers 13.4 mA/cm² above the band gap of 2.05 eV, of which a film 500 nm thick on a mirror, with no reflection at its front, absorbs 0.3 by direct transitions. With only the radiative loss of a perfect absorber with that gap, a film's efficiency would be 0.5%. With so indirect a gap a real film also absorbs with a phonon's help, as silicon does, and could be far more efficient.", "Without the coupling, by the same functional and shift, absorption would reach 1 per μm at 3.87 eV, which is 1.80 eV above its band gap of 2.07 eV; the spread between polarisations would be 0.10 eV; the index at 589 nm would be 1.87; a film's efficiency would be 0.1%."]}, "run_times": {"this_property": ["r²SCAN single point, 2 runs (10 atoms): 6 s (25 k-points) and 23 s (100 k-points) on 4 vCPUs (Intel Xeon).", "r²SCAN single point with band energies, 3 runs (10 atoms, 25 k-points): from 9 s (bands at 13 k-points) to 25 s (bands at 29 k-points) on 4 vCPUs (Intel Xeon), summing to 50 s.", "HSE06 single point with band energies (10 atoms, 49 k-points, bands at 4 k-points): 23 s on 16 vCPUs (Intel Xeon).", "r²SCAN+SOC single point with band energies (10 atoms, 25 k-points, with a search for the band edges over many further k-points): 17 s on 16 vCPUs (Intel Xeon).", "r²SCAN+SOC single point with independent-particle optics (10 atoms, 49 k-points, 3,136-point k-mesh for the optics, 262 bands): 21 min on 16 vCPUs (Intel Xeon).", "r²SCAN single point with independent-particle optics (10 atoms, 49 k-points, 3,136-point k-mesh for the optics, 131 bands): 80 s on 16 vCPUs (Intel Xeon).", "r²SCAN single point with independent-particle optics (10 atoms, 49 k-points, 131 bands, k·p interpolation between the k-points): 67 s on 4 vCPUs (Intel Xeon).", "Together these used 6.4 vCPU-hours."]}}